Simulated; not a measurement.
{"formula": "ZrTiAs", "space_group": "I4/mmm", "property": "electron–phonon coupling and superconductivity", "method": {"name": "Harmonic phonons and their coupling to the electrons by linear response in r²SCAN, without spin–orbit coupling, and then the isotropic Eliashberg equations, with an assumed μ* of 0.13, the conventional value (arXiv:cond-mat/9604124), which we take at the phonons' root mean square energy", "program": "dft", "known_error": "In our tests on 39 superconductors it gave 0.3 to 5.5 times the measured transition temperature, and typically 1.3 times, on 20 its λ was typically 1.5 times the value inferred from experiment, and a few metals that hardly superconduct, or don't, got transitions of up to 12 K."}, "notes": ["The mesh of phonons stands for a supercell 11 Å wide. The electrons' smearing of 0.4 eV, with which the phonons were calculated, can hide a weak charge-density wave. For the sums over the Fermi surface, the phonons and their coupling were interpolated onto a much denser mesh.", "A transition temperature of zero means that none was found down to 0.1 K."], "caution": "Some of these results are doubtful; see the notes after them.", "structure": {"cell": {"a": 3.778, "c": 14.875}, "sites": [["Zr", "4e", 0, 0, 0.1791], ["Ti", "4c", 0, 0.5, 0], ["As", "4e", 0, 0, 0.3709]], "relaxed_in": "r²SCAN", "starting_structure": "a measured one from the Crystallography Open Database"}, "values": {"electron_phonon_coupling_lambda": 0.21, "lambda_by_the_element_that_moves": {"Zr": 0.06, "Ti": 0.09, "As": 0.06}, "three_lowest_branches_share_of_lambda_percent": 21, "most_strongly_coupled_share_of_the_zone_that_gives_half_of_lambda_percent": 43, "superconducting_temperature_K": 0.0, "superconducting_temperature_at_other_mu_star_K": {"0.10": 0, "0.16": 0}, "superconducting_temperature_anisotropic_K": 0.0, "sommerfeld_coefficient_with_phonon_enhancement_mJ_per_K2_per_mol_of_formula_units": 3.7, "states_of_both_spins_at_fermi_level_per_eV_per_atom": 0.43, "plasma_energy_eV": 3.6, "root_mean_square_fermi_speed_1e6_m_per_s": 0.45, "coupling_weighted_logarithmic_mean_phonon_energy_meV": 23, "coupling_weighted_root_mean_square_phonon_energy_meV": 27, "lambda_times_mean_square_phonon_energy_meV2": 150, "phonon_energy_below_which_half_of_lambda_lies_meV": 25, "highest_phonon_energy_meV": 44}, "ground_state": {"method": "r²SCAN", "program": "dft", "energy_above_hull_meV_per_atom": 0, "magnetic_order": "none"}, "notes_on_the_results": {"notes": ["The density of states is averaged over much less than 0.1 eV, and a mean over that range differs from it.", "With an eighth of the points on the mesh for the Fermi surface, λ comes out 1% lower. The full mesh's density of states is within 3% of the converged one. The phonons' own mesh wasn't refined. The phonons were calculated directly at none of the wavevectors that would double the primitive cell, so an instability there could be missed."]}, "run_times": {"this_property": ["r²SCAN single point, 2 runs (6 atoms): 6 s (100 k-points) and 12 s (800 k-points) on 4 vCPUs (AMD EPYC).", "r²SCAN relaxation (6 atoms, 400 k-points, 2 steps): 10 s on 4 vCPUs (AMD EPYC).", "r²SCAN DFPT electron–phonon coupling with its ground state, Boltzmann resistivity and Eliashberg equations (6 atoms, 9×9×9 k-mesh, 3×3×3 q-mesh, 22×22×22 fine k- and q-mesh): 2.4 h on 60 vCPUs (Intel Xeon).", "Together these used 145 vCPU-hours."]}}